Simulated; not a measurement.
{"series": "A metal's adatom takes a ligand from the terrace and desorbs (the metal and its face: Ti on Ti(0001); the element that it takes: Cl; its other ligands, which are O atoms: 0; the atoms of that element on the cell's terrace: 6)", "what_changes": "the atoms of that element that it already has", "about": "These values are gathered from the members' own records, and the series may have further members that aren't given here. A pair of members is compared in the methods that have both. The methods disagree on it if two put it in opposite orders, each by more than any stated margin, and it's otherwise too close to tell if one is within that margin. Signs are counted likewise. A percentage is null where the mean size is within the margin. Agreement between methods doesn't show that they're right.", "quantities": [{"quantity": "the barrier to the ligand's uptake, from the lowest earlier minimum, in eV", "methods_and_checks": ["Plane-wave PAW DFT on slabs in the DFT code, with no zero-point terms. A learned potential proposed the structures, r²SCAN+rVV10 converged them, and any other method is a single point on those. This sort of step hasn't been checked against measurements. In a related check of 14 measured bonds of H, O, Cl and I atoms to metals, r²SCAN+rVV10 overbound by a mean 12% (28% in the four with a halogen), where RPBE erred by 5%. The methods' agreement is therefore also counted without them. Each member's path starts from just one arrangement. So a difference of several tenths of an eV, or as much as a barrier itself, may only reflect the side from which the ligand comes, or a missed path."], "members": [{"member": "1", "note": "Its own record lists a doubt. It counts from a form of the surface 0.20 eV below the prepared one.", "r²SCAN+rVV10": 0.3, "rev-vdW-DF2": 0.41, "RPBE": 0.26}, {"member": "2", "note": "Its own record lists a doubt. One of its adsorbed product's ligands still sits in a hollow of the terrace.", "r²SCAN+rVV10": 0.26, "rev-vdW-DF2": 0.33, "RPBE": 0.2}, {"member": "3", "note": "Its own record lists a doubt. One of its adsorbed product's ligands still sits in a hollow of the terrace.", "r²SCAN+rVV10": 0.43, "rev-vdW-DF2": 0.45, "RPBE": 0.51}], "agreement": {"margin": 0.03, "rev-vdW-DF2 against r²SCAN+rVV10": {"on_each_member's_sign": {"agree": 3, "disagree": 0}, "on_each_pair's_order": {"agree": 3, "disagree": 0}, "mean_difference": 0.0667, "mean_absolute_difference_as_percent_of_the_mean_size": 20.2, "mean_absolute_difference_in_changes_between_members_as_percent_of_their_mean_size": 52.9}, "RPBE against r²SCAN+rVV10": {"on_each_member's_sign": {"agree": 3, "disagree": 0}, "on_each_pair's_order": {"agree": 3, "disagree": 0}, "mean_difference": -0.00667, "mean_absolute_difference_as_percent_of_the_mean_size": 18.2, "mean_absolute_difference_in_changes_between_members_as_percent_of_their_mean_size": 82.4}}}, {"quantity": "the reaction energy of the ligand's uptake, to the lowest adsorbed product found, in eV", "methods_and_checks": ["Plane-wave PAW DFT on slabs in the DFT code, with no zero-point terms. A learned potential proposed the structures, r²SCAN+rVV10 converged them, and any other method is a single point on those. This sort of step hasn't been checked against measurements. In a related check of 14 measured bonds of H, O, Cl and I atoms to metals, r²SCAN+rVV10 overbound by a mean 12% (28% in the four with a halogen), where RPBE erred by 5%. The methods' agreement is therefore also counted without them."], "members": [{"member": "1", "note": "Its own record lists a doubt. It counts from a form of the surface 0.20 eV below the prepared one.", "r²SCAN+rVV10": -0.04, "rev-vdW-DF2": 0.23, "RPBE": -0.08}, {"member": "2", "note": "Its own record lists a doubt. One of its adsorbed product's ligands still sits in a hollow of the terrace.", "r²SCAN+rVV10": 0.12, "rev-vdW-DF2": 0.21, "RPBE": 0.15}, {"member": "3", "note": "Its own record lists a doubt. One of its adsorbed product's ligands still sits in a hollow of the terrace.", "r²SCAN+rVV10": 0.28, "rev-vdW-DF2": 0.43}]}, {"quantity": "the desorption energy of the lowest adsorbed product found, in eV", "methods_and_checks": ["Plane-wave PAW DFT on slabs in the DFT code, with no zero-point terms. A learned potential proposed the structures, r²SCAN+rVV10 converged them, and any other method is a single point on those. This sort of step hasn't been checked against measurements. In a related check of 14 measured bonds of H, O, Cl and I atoms to metals, r²SCAN+rVV10 overbound by a mean 12% (28% in the four with a halogen), where RPBE erred by 5%. The methods' agreement is therefore also counted without them."], "members": [{"member": "1", "note": "Its own record lists a doubt.", "r²SCAN+rVV10": 4.61, "rev-vdW-DF2": 4.9, "RPBE": 3.46}, {"member": "2", "note": "Its own record lists a doubt. One of its adsorbed product's ligands still sits in a hollow of the terrace.", "r²SCAN+rVV10": 4.72, "rev-vdW-DF2": 4.91, "RPBE": 2.9}, {"member": "3", "note": "Its own record lists a doubt. One of its adsorbed product's ligands still sits in a hollow of the terrace.", "r²SCAN+rVV10": 5.18, "rev-vdW-DF2": 5.04, "RPBE": 2.67}], "agreement": {"margin": 0.03, "rev-vdW-DF2 against r²SCAN+rVV10": {"on_each_member's_sign": {"agree": 3, "disagree": 0}, "on_each_pair's_order": {"agree": 2, "disagree": 0, "too_close_to_tell": 1}, "mean_difference": 0.113, "mean_absolute_difference_as_percent_of_the_mean_size": 4.3, "mean_absolute_difference_in_changes_between_members_as_percent_of_their_mean_size": 75.4}, "RPBE against r²SCAN+rVV10": {"on_each_member's_sign": {"agree": 3, "disagree": 0}, "on_each_pair's_order": {"agree": 0, "disagree": 3}, "mean_difference": -1.83, "mean_absolute_difference_as_percent_of_the_mean_size": 37.8, "mean_absolute_difference_in_changes_between_members_as_percent_of_their_mean_size": 238.6}}}, {"quantity": "the reaction energy, to the product in the gas, in eV", "methods_and_checks": ["Plane-wave PAW DFT on slabs in the DFT code, with no zero-point terms. A learned potential proposed the structures, r²SCAN+rVV10 converged them, and any other method is a single point on those. This sort of step hasn't been checked against measurements. In a related check of 14 measured bonds of H, O, Cl and I atoms to metals, r²SCAN+rVV10 overbound by a mean 12% (28% in the four with a halogen), where RPBE erred by 5%. The methods' agreement is therefore also counted without them."], "members": [{"member": "1", "note": "Its own record lists a doubt. It counts from a form of the surface 0.20 eV below the prepared one.", "r²SCAN+rVV10": 4.58, "rev-vdW-DF2": 5.14, "RPBE": 3.39}, {"member": "2", "note": "Its own record lists a doubt. One of its adsorbed product's ligands still sits in a hollow of the terrace.", "r²SCAN+rVV10": 4.85, "rev-vdW-DF2": 5.11, "RPBE": 3.05}, {"member": "3", "note": "Its own record lists a doubt. One of its adsorbed product's ligands still sits in a hollow of the terrace.", "r²SCAN+rVV10": 5.46, "rev-vdW-DF2": 5.46, "RPBE": 3.21}], "agreement": {"margin": 0.03, "rev-vdW-DF2 against r²SCAN+rVV10": {"on_each_member's_sign": {"agree": 3, "disagree": 0}, "on_each_pair's_order": {"agree": 2, "disagree": 0, "too_close_to_tell": 1}, "mean_difference": 0.273, "mean_absolute_difference_as_percent_of_the_mean_size": 5.5, "mean_absolute_difference_in_changes_between_members_as_percent_of_their_mean_size": 63.6}, "RPBE against r²SCAN+rVV10": {"on_each_member's_sign": {"agree": 3, "disagree": 0}, "on_each_pair's_order": {"agree": 1, "disagree": 2}, "mean_difference": -1.75, "mean_absolute_difference_as_percent_of_the_mean_size": 35.2, "mean_absolute_difference_in_changes_between_members_as_percent_of_their_mean_size": 120.5}}}]}